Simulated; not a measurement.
{"formula": "AgZn2In", "space_group": "Cm", "property": "orbital make-up of the electronic states", "method": {"name": "r²SCAN, with Löwdin's projections of the states", "program": "our DFT code", "known_error": "In our tests on 61 crystals, our DFT code and VASP agreed within 0.05 eV on a centre and 1 point on a share nine times in ten, but another choice of orbitals often changes a share by 10 to 60% of itself, and typically moves a centre by 0.1 eV, or by 0.3 for an early metal's d and 0.7 for a metal's p."}, "notes": ["Our DFT code projects the states on free atoms' orbitals, made orthogonal by Löwdin's method, and our own script averages over energy, so counts and shares are approximate.", "A shell's centre is the mean energy of the middle 80% of its filled states, over all its element's atoms, and its marks are the means around their 10% and 90% points. Its count includes its share of the bonds, so a formally empty shell has one too.", "In our tests against measurement (in arXiv:1505.05245 and arXiv:2007.11150), r²SCAN put the d states of Zn and Cd 1.6 to 3.2 eV too high.", "Energies are from the Fermi level, and states are counted down to −12 eV, or −17 for Zn 3d, In 5s and In 5p. A shell may have gaps between its marks, so its centre is a mean and needn't be a level. Weight in a distant band can pull a mark far out, and the centre too.", "Densities of states are of both spins, and are converged to about 5%, except beside narrow peaks and in dips. Those at the Fermi level are averaged over about 0.1 eV, so beside a steep edge they take in its tail.", "These states are calculated without spin–orbit coupling, which would split In 5p."], "caution": "Some of these results are doubtful; see the notes after them.", "values": {"filled_shells": {"Ag 4d": {"electrons_per_atom": 9.8, "centre_eV": -5.32, "lower_mark_eV": -6.3, "upper_mark_eV": -4.4}, "Zn 3d": {"electrons_per_atom": 10.0, "centre_eV": -7.73, "lower_mark_eV": -8.1, "upper_mark_eV": -7.3}, "In 5s": {"electrons_per_atom": 1.6, "centre_eV": -5.69, "lower_mark_eV": -8.9, "upper_mark_eV": -1.5}, "In 5p": {"electrons_per_atom": 3.0, "centre_eV": -3.44, "lower_mark_eV": -7.5, "upper_mark_eV": -0.6}}, "states_at_the_fermi_level_per_eV_per_atom": 0.27, "mean_states_per_eV_per_atom_in_ranges_from_the_fermi_level": {"−1.5 to 0 eV": 0.31, "−0.3 to 0 eV": 0.28, "0 to 0.3 eV": 0.26, "0 to 1.5 eV": 0.27}, "shares_at_the_fermi_level_percent": {"In 5p": 40, "In 5s": 8, "Ag 4d": 4, "Zn 3d": 1, "the rest": 48}, "states_at_the_fermi_level_per_eV_per_atom_of_its_element": {"Ag 4d": 0.043, "Zn 3d": 0.006, "In 5s": 0.082, "In 5p": 0.43}}, "structure": {"cell": {"a": 8.886, "b": 3.649, "c": 4.582, "beta": 103.43}, "sites": [["Ag", "2a", 0, 0, 0], ["Zn", "2a", 0.2572, 0, 0.7802], ["Zn", "2a", 0.5127, 0, 0.5597], ["In", "2a", 0.7546, 0, 0.2846]], "relaxed_in": "r²SCAN", "starting_structure": "a calculated one from the Alexandria database"}, "ground_state": {"method": "r²SCAN", "program": "our DFT code", "energy_above_hull_meV_per_atom": 106, "magnetic_order": "none"}, "notes_on_the_results": {"notes": ["Within 1.5 eV of the Fermi level the density of states, per eV and atom and averaged over about 0.1 eV, is highest (0.35) at the lower end of that range. Within 1.5 eV of the Fermi level it is lowest (0.24) at +0.75 eV.", "The rest of the states lies in shells that aren't named, such as most elements' outer s, or in no orbital, as between the atoms. At the Fermi level it is so large that the named shells are a poor description. Most metals' empty p shells aren't projected on, so their neighbours' counts and shares take in part of that weight."]}, "run_times": {"this_property": ["Our DFT code, r²SCAN single point with density of states (4 atoms, 968 k-points, 6,000-point k-mesh for the density of states): 36 s on 16 vCPUs (AMD EPYC)."]}}